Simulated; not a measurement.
{"reaction": "SiH3(NSi2H6) + HF → SiH2F(NSi2H6) + H2", "what": "Exchange of H in trisilylamine (TSA) with HF, in the gas", "ligands": {"NSi2H6": "disilylamido"}, "about": "Each species is calculated as one uncharged molecule in vacuum, in its lowest form found, whatever its form in a real solid, liquid or vapour. Molecules are chosen to fill series, and some have never been made.", "series": ["Exchange of H in SiH3Z with HF, in the gas", "Exchange of H in SiH3(NSi2H6) with a co-reactant, in the gas"], "method": {"program": "The DFT code, in Gaussian basis sets, with all electrons and scalar relativity (X2C).", "structures": "Shapes, conformers and spins were searched with the learned potential OrbMol-v2. The lowest few of each spin were then relaxed in PBE0-D3(BJ), which also gave the harmonic vibrations. That used x2c-TZVPPall on C and H, and the energies' basis on other atoms.", "energies": "Single points on those structures, each with a search for lower electronic states, in x2c-TZVPPall (quadruple zeta from K on) with added diffuse functions, and with no counterpoise correction. Open shells are unrestricted, and so is a singlet where that lowers it. Each species has the spin that is lowest in ωB97M-V, which is the main method. ωB97M(2) is a double hybrid.", "CCSD(T)": "On restricted Hartree–Fock orbitals, in x2c-TZVPPall, plus MP2's change on going to x2c-QZVPPall with added diffuse functions. Hf to Hg instead have cc-pwCVTZ-PP and cc-pwCVQZ-PP, with core potentials. The valence is correlated, with any shells just under it, and the rest is frozen. It isn't extrapolated to a complete basis.", "thermal_terms": "An ideal gas at 1 bar, of rigid rotors with PBE0-D3(BJ)'s unscaled harmonic vibrations. The entropy of modes under about 100 cm⁻¹ is damped by Grimme's formula. Only one conformer counts, so entropies and free energies of floppy molecules are rough. All the methods share these terms, and the spin–orbit shift.", "charges_and_bond_orders": "Intrinsic charges and spin populations come from the DFT code's own form of intrinsic atomic orbitals, and bond orders are Wiberg–Mayer indices in similar orbitals.", "spin_orbit_coupling": "Only degenerate radicals' first-order lowering is counted, from their PBE0 orbitals, or for a free atom from the DFT code's built-in PBE atom."}, "check_against_measurements": "On 30 measured exchange enthalpies (nearly all the mean, per ligand, of replacing all of a centre's halides, methyls or hydrides with HF or water), ωB97M-V is off by a mean of 5 kJ/mol (11%), and passes the marks that were set beforehand. Its changes between like molecules are 19% off, and 58 of the 58 clear ones have the right sign. The other methods' mean errors are PBE0-D3(BJ) 15% on 32, r²SCAN-D4 10% on 32, ωB97M(2) 9.7%, CCSD(T) 7.6%. Cases that the two ωB97M functionals were probably fitted to don't count for those.", "check_of_the_search": "Of 139 random reactions that were searched again, with 2.5 times the effort and other random starts, 0 of 263 species and 2 of 32 saddles came out over 4 kJ/mol lower. The largest fall in a barrier was 41 kJ/mol (13%). The reaction enthalpies moved by a mean of 0.1 kJ/mol (0.04%). That leaves out 1 whose repeat hadn't ended.", "products_less_reactants": {"enthalpy_at_298_K_kJ_per_mol": {"ωB97M-V": -137.2, "PBE0-D3(BJ)": -126.9, "r²SCAN-D4": -142.2, "ωB97M(2)": -136.1, "CCSD(T)": -137.8}, "agreement": "The 5 values agree on its sign. They span 15 kJ/mol, or 11% of ωB97M-V's.", "its_parts_kJ_per_mol": {"ωB97M-V electronic energy": -128.7, "spin–orbit shift": 0.0, "PBE0-D3(BJ) zero-point energy": -9.9, "heating to 298 K": 1.4}, "PBE0-D3(BJ)_entropy_at_298_K_J_per_mol_K": -14, "ωB97M-V_Gibbs_energy_at_1_bar_kJ_per_mol": {"298 K": -133, "500 K": -130, "700 K": -128}, "D3(BJ)_dispersion's_part_of_PBE0's_value_kJ_per_mol": -0.5}, "barrier": {"path": "One step, in the reactant's spin, in which one molecule of the co-reactant binds to the centre, and passes a hydrogen to the leaving ligand's donor atom. No other mechanism was searched, and one may be faster. Any complex of the two reactants isn't calculated here. Where a Lewis acid meets a base such as NH3 or H2O, the barrier from their complex can be higher by 100 kJ/mol or more.", "search": "It's the lowest found in 24 tries with the learned potential OrbMol-v2, refined in PBE0-D3(BJ). Only the potential's own saddle, which lies close by, was followed downhill to both sides.", "check_against_measurements": "This kind of step is unchecked, as the check had no such case. A check on 9 measured activation energies (of β-hydride elimination from alkyls of B, Al and Ga, and of the decay of SiH4, Si2H6 and GeH4) missed its marks, as only 5 gave a saddle in PBE0. With ωB97M-V added for such saddles, 9 of the same cases give one, and ωB97M-V is off by a mean of 10 kJ/mol (6.3%), and most on Si2H6, whose saddle lies under its products. Its changes between like molecules are 83% off, and too few are clear for a verdict.", "from_the_separate_reactants_to_the_saddle_without_tunnelling": {"enthalpy_at_298_K_kJ_per_mol": {"ωB97M-V": 103.7, "PBE0-D3(BJ)": 99.6, "r²SCAN-D4": 87.1, "ωB97M(2)": 110.8, "CCSD(T)": 116.8}, "agreement": "The 5 values agree on its sign. They span 30 kJ/mol, or 29% of ωB97M-V's.", "its_parts_kJ_per_mol": {"ωB97M-V electronic energy": 108.4, "spin–orbit shift": 0.0, "PBE0-D3(BJ) zero-point energy": 1.5, "heating to 298 K": -6.2}, "PBE0-D3(BJ)_entropy_at_298_K_J_per_mol_K": -141, "ωB97M-V_Gibbs_energy_at_1_bar_kJ_per_mol": {"298 K": 146, "500 K": 174, "700 K": 203}, "D3(BJ)_dispersion's_part_of_PBE0's_value_kJ_per_mol": -5.2}, "saddle_in_PBE0-D3(BJ)": {"imaginary_wavenumber_cm⁻¹": 1074, "breaking": [{"bond": "F–H", "length_Å": 1.216, "order": 0.29}, {"bond": "Si–H", "length_Å": 1.701, "order": 0.4}], "forming": [{"bond": "H–H", "length_Å": 0.962, "order": 0.42}, {"bond": "Si–F", "length_Å": 1.989, "order": 0.25}], "moving_hydrogen's_intrinsic_charge_e": 0.3, "centre's_intrinsic_charge_e": 1.03, "atoms_Å": "Si 0.000 0.000 0.000; H -0.950 -0.700 0.882; H 1.304 -0.717 0.159; H 0.018 -0.658 -1.568; Si -0.734 2.910 0.380; N 0.451 1.626 0.271; Si 2.148 1.978 0.467; H -1.972 2.404 1.014; H -0.147 3.967 1.244; H -1.038 3.499 -0.946; H 2.937 1.273 -0.573; H 2.326 3.443 0.308; H 2.653 1.572 1.803; F -1.584 0.595 -1.046; H -0.798 -0.149 -1.602"}}, "rates": {"method": "Transition-state theory for this one path, with no tunnelling or recrossing, for a free precursor molecule in 100 Pa of the co-reactant. It's capped where the step or its reverse would outrun the collisions of hard spheres 5 Å across. Where the two bind by over about 90 kJ/mol, most of the precursor can be held as their complex, and reacts more slowly than this. It's the forward rate alone, in the high-pressure limit, so a small molecule at a reactor's pressure can be far slower, and a surface far faster. The rates aren't checked against measurements, and an error of 10 kJ/mol changes one 8-fold at 300 °C. The methods share their entropies, whose error can be tenfold too, and isn't in the spread.", "200 °C": {"log10_of_the_rate_per_s": {"ωB97M-V": -8.8, "PBE0-D3(BJ)": -8.4, "r²SCAN-D4": -7.0, "ωB97M(2)": -9.6, "CCSD(T)": -10.3}, "spread_across_methods_in_powers_of_ten": 3.3, "in_ωB97M-V": {"set_by": "the saddle", "ΔH_kJ_per_mol": 102, "log10_of_the_prefactor_of_exp(−ΔH/RT)_per_s": 2.5}}, "300 °C": {"log10_of_the_rate_per_s": {"ωB97M-V": -6.8, "PBE0-D3(BJ)": -6.4, "r²SCAN-D4": -5.3, "ωB97M(2)": -7.4, "CCSD(T)": -8.0}, "spread_across_methods_in_powers_of_ten": 2.7, "in_ωB97M-V": {"set_by": "the saddle", "ΔH_kJ_per_mol": 102, "log10_of_the_prefactor_of_exp(−ΔH/RT)_per_s": 2.5}}, "400 °C": {"log10_of_the_rate_per_s": {"ωB97M-V": -5.3, "PBE0-D3(BJ)": -5.0, "r²SCAN-D4": -4.1, "ωB97M(2)": -5.9, "CCSD(T)": -6.4}, "spread_across_methods_in_powers_of_ten": 2.3, "in_ωB97M-V": {"set_by": "the saddle", "ΔH_kJ_per_mol": 102, "log10_of_the_prefactor_of_exp(−ΔH/RT)_per_s": 2.6}}}, "species": [{"species": "SiH3(NSi2H6)", "name": "trisilylamine (TSA)", "formula": "H9NSi3", "spin": "singlet", "starts_relaxed": {"by the learned potential": 16, "by DFT, until clearly higher": 1}, "in_PBE0-D3(BJ)": {"bonds_to_the_centre": [{"ligand": "H", "count": 3, "distances_Å": {"Si–H": 1.487}, "bond_order": 0.94, "relaxed_force_constant_N_per_m": 280, "ligand's_intrinsic_charge_e": -0.13}, {"ligand": "NSi2H6", "count": 1, "distances_Å": {"Si–N": 1.735}, "bond_order": 0.85, "relaxed_force_constant_N_per_m": 389, "ligand's_intrinsic_charge_e": -0.38}], "angles_degrees": {"H–Si–H": [108, 109], "H–Si–N": [107, 111]}, "centre's_charge_e": {"intrinsic": 0.79, "Bader": 2.83}, "dipole_moment_D": 0.0, "highest_filled_level_eV": -7.68, "orbital_gap_eV": 7.14, "zero_point_energy_kJ_per_mol": 214.9, "entropy_at_298_K_J_per_mol_K": 361, "strongest_harmonic_infrared_bands_[cm⁻¹,km/mol]": [[938, 1090], [964, 394], [1016, 285], [2213, 455], [2220, 453]], "atoms_Å": "Si 0.000 0.000 0.000; H 1.149 -0.921 0.203; H -0.486 -0.125 -1.398; H -1.106 -0.387 0.913; Si -0.524 2.951 0.202; N 0.563 1.606 0.334; Si 2.214 1.868 0.798; H -1.846 2.410 -0.209; H -0.668 3.662 1.499; H -0.057 3.929 -0.814; H 3.154 1.410 -0.258; H 2.386 3.330 1.008; H 2.544 1.150 2.056"}}, {"species": "HF", "name": "hydrogen fluoride", "formula": "HF", "smiles": "F", "spin": "singlet"}, {"species": "SiH2F(NSi2H6)", "name": "(disilylamino)fluorosilane", "formula": "H8FNSi3", "spin": "singlet", "starts_relaxed": {"by the learned potential": 24, "by DFT, until clearly higher": 3}, "in_PBE0-D3(BJ)": {"bonds_to_the_centre": [{"ligand": "H", "count": 2, "distances_Å": {"Si–H": 1.478}, "bond_order": 0.9, "relaxed_force_constant_N_per_m": 292, "ligand's_intrinsic_charge_e": -0.16}, {"ligand": "F", "count": 1, "distances_Å": {"Si–F": 1.599}, "bond_order": 0.64, "relaxed_force_constant_N_per_m": 508, "ligand's_intrinsic_charge_e": -0.56}, {"ligand": "NSi2H6", "count": 1, "distances_Å": {"Si–N": 1.712}, "bond_order": 0.89, "relaxed_force_constant_N_per_m": 425, "ligand's_intrinsic_charge_e": -0.37}], "angles_degrees": {"F–Si–H": [106, 107], "F–Si–N": [111], "H–Si–H": [113], "H–Si–N": [108, 111]}, "centre's_charge_e": {"intrinsic": 1.24, "Bader": 3.0}, "dipole_moment_D": 1.36, "highest_filled_level_eV": -8.13, "orbital_gap_eV": 7.65, "zero_point_energy_kJ_per_mol": 203.4, "entropy_at_298_K_J_per_mol_K": 390, "strongest_harmonic_infrared_bands_[cm⁻¹,km/mol]": [[917, 307], [937, 697], [1041, 249], [2219, 210], [2228, 300]], "atoms_Å": "Si 0.000 0.000 0.000; H 1.184 -0.334 -0.818; H -0.822 1.081 -0.591; F -0.905 -1.318 0.031; Si -0.377 1.795 2.362; N 0.455 0.479 1.580; Si 1.704 -0.363 2.456; H -0.008 1.758 3.800; H 0.027 3.107 1.794; H -1.846 1.644 2.213; H 2.298 -1.365 1.536; H 1.149 -1.050 3.649; H 2.750 0.589 2.909"}}, {"species": "H2", "name": "hydrogen", "formula": "H2", "smiles": "[H][H]", "spin": "singlet"}], "run_times": ["search over shapes, conformers and spins, with the learned potential OrbMol-v2, 4 runs (2 to 13 atoms): 10 to 24 s each on 4 vCPUs (AMD EPYC, Intel Xeon).", "PBE0-D3(BJ) relaxations and vibrations, in the DFT code, 4 runs (2 to 13 atoms): 3 to 85 s each on 4 vCPUs (AMD EPYC).", "single points in four functionals, with PBE0's charges and bond orders, in the DFT code, 5 runs (2 to 15 atoms): 9 to 66 s each on 4 vCPUs (AMD EPYC).", "CCSD(T) in a triple-zeta basis, and MP2 in a quadruple-zeta one, in the DFT code, 3 runs (13 to 15 atoms): 15 to 45 s each on 16 vCPUs (AMD EPYC).", "CCSD(T) in a triple-zeta basis, and MP2 in a quadruple-zeta one, in the DFT code, 2 runs (2 atoms): 3 s each on 4 vCPUs (AMD EPYC).", "search for the saddle point, with the learned potential OrbMol-v2 (15 atoms): 162 s on 4 vCPUs (AMD EPYC).", "PBE0-D3(BJ) saddle search and vibrations, in the DFT code (15 atoms): 52 s on 4 vCPUs (AMD EPYC)."]}